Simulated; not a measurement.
{"formula": "La6OsPt2Cl3", "space_group": "C2/m", "property": "electric field gradients and quadrupole couplings", "method": {"name": "r²SCAN+rVV10", "program": "dft", "known_error": "These runs use's own PAW data, which differ from the ground state's."}, "notes": ["The gradients are for atoms at rest. Vzz is the tensor's principal value of largest size. A coupling is the size of eQVzz/h, for the isotope's tabulated quadrupole moment Q (Stone, IAEA, INDC(NDS)-0833, 2021). A site's number counts its element's sites in the structure's order.", "Spin–orbit coupling is left out, which can move the gradients at and beside Os and Pt. In our tests it moved some heavy elements' by next to nothing, and Bi's in Bi₂Se₃ by over half.", "We haven't compared a gradient at Os with measurement, so the known error doesn't cover it."], "structure": {"cell": {"a": 7.241, "b": 12.573, "c": 7.863, "beta": 107.84}, "sites": [["La", "4i", 0.2514, 0, 0.7902], ["La", "8j", 0.231, 0.1606, 0.2111], ["Os", "2a", 0, 0, 0], ["Pt", "4g", 0, 0.3328, 0], ["Cl", "2d", 0, 0.5, 0.5], ["Cl", "4h", 0, 0.1632, 0.5]], "relaxed_in": "r²SCAN+rVV10", "starting_structure": "a calculated one from the Alexandria database"}, "values": {"sites": {"La1": {"Vzz_1e21_V_per_m2": 3.28, "asymmetry": 0.38, "isotope": "139La", "quadrupole_coupling_size_MHz": 16.3, "highest_NQR_line_MHz": 3.45}, "La2": {"Vzz_1e21_V_per_m2": 3.14, "asymmetry": 0.3, "isotope": "139La", "quadrupole_coupling_size_MHz": 15.7, "highest_NQR_line_MHz": 3.33}, "Os": {"Vzz_1e21_V_per_m2": -12.4, "asymmetry": 0.13, "Vzz_axis": "at 59° to its shortest bond (to La)", "isotope": "189Os", "quadrupole_coupling_size_MHz": 257, "highest_NQR_line_MHz": 129}, "Pt": {"Vzz_1e21_V_per_m2": null}, "Cl1": {"Vzz_1e21_V_per_m2": -0.73, "asymmetry": 0.47, "isotope": "35Cl", "quadrupole_coupling_size_MHz": 1.43, "highest_NQR_line_MHz": 0.742}, "Cl2": {"Vzz_1e21_V_per_m2": -0.56, "asymmetry": 0.03, "isotope": "35Cl", "quadrupole_coupling_size_MHz": 1.12, "highest_NQR_line_MHz": 0.558}}}, "ground_state": {"method": "r²SCAN+rVV10", "program": "dft", "energy_above_hull_meV_per_atom": 0, "magnetic_order": "none"}, "notes_on_the_results": {"notes": ["In 10²¹ V/m², Vzz comes out as −16.1 (asymmetry 0.05) at Pt. That isn't given as a value, since it's what is left of large parts that cancel, on which our codes have disagreed.", "By Löwdin's projections in the DFT code, Os's d orbitals hold 7.21 electrons, and dxy + dx²−y² − (dxz + dyz)/2 − dz² is 0.00, with z along the axis of Vzz. These counts move charge from anions to cations, so they compare only between sites with like neighbours, and to about 0.03 electron. A positive imbalance makes Vzz more positive, but uneven p orbitals, which aren't counted, often outweigh it.", "At La1, La2, Cl1 and Cl2, a coarser mesh of k-points may change the gradient by up to a quarter, or by 0.04 × 10²¹ V/m² where it is small."]}, "run_times": {"this_property": ["r²SCAN+rVV10 single point with electric field gradients (12 atoms, 525 k-points): 2.8 min on 4 vCPUs (Intel Xeon).", "r²SCAN+rVV10 single point with electric field gradients on a coarser k-mesh as a check (12 atoms, 294 k-points): 70 s on 4 vCPUs (Intel Xeon).", "r²SCAN+rVV10 single point (12 atoms, 294 k-points): 30 s on 16 vCPUs (Intel Xeon).", "Together these used 24 vCPU-minutes."]}}